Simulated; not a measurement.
{"film": "amorphous In–Ga oxide (In:Ga = 1:2)", "defect": "one added H", "method": "Plane-wave PAW DFT in VASP 6.6.1, with the potentials In_d, Ga_d_GW, Zn, O and H, at 450 eV, in a periodic amorphous cell of about 72 metal atoms, made self-consistent at the one k-point (¼, ¼, ¼). Each run begins with a rough one in PBEsol, which in a charged cell gives a BRMIX warning, as it starts from neutral atoms. Every run is a single point at a structure that r²SCAN relaxed in our DFT code, in a cell that a learned potential had quenched. A defect's structure is a minimum from a search about one site. It needn't be the lowest there, nor its charge the stable one. The cell has one defect for about 100 O, and a uniform background cancels any charge. Its O are matched to the perfect film's by the least movement, which also names any vacant site, and a distance from the defect is from the nearest of that site and its H. The O K edge is the absorption of X-rays by one O's 1s electron, in the dipole approximation, as the mean of three polarisations. The cell is made self-consistent, without spin, with a whole 1s electron or half of one taken from that O and from the cell, in the meta-GGA r²SCAN or LAK. With that density held, the empty levels are found at four special k-points. A line's energy is its level, plus the cost in total energy of the whole hole in the same functional, plus one constant for each method, which puts crystalline ZnO's highest peak at 537.6 eV, the median of seven published spectra, which span 1.1 eV. Lines are Gaussians, 1 eV wide at half height, and there are no vibrations or excitations of a second electron. Everything is for 528 to 548 eV. The edge is where the cross-section first reaches 0.25 Mb, the mean energy is weighted by it, and a peak is a maximum that stands out by 3% of the highest. An initial-state shift is the depth of r²SCAN's 1s level with no hole, less the mean in the perfect cell. For that, the levels of the half of the atoms that lie furthest from the defect are aligned with the perfect cell's. The O is the hydroxyl's, or at a vacancy the one within 4 Å whose level the vacancy changes most, up or down. It's compared with the O at the same site of the perfect film. A film's spectrum would be the mean over all its O. The initial-state shifts aren't corrected for the charged defect's periodic images or background. In, Ga and Zn count as bonded to O within 2.65, 2.35 and 2.5 Å, and to H within 2.45, 2.2 and 2.25, and H to O within 1.3.", "film's_making": "The film is modelled by 8 cubic, periodic and stoichiometric cells of 180 atoms, with no surface and no hydrogen of their own. A learned potential cooled each from a melt, at 10 K/ps from 1,900 to 700 K, at no pressure. r²SCAN relaxed the cells to zero pressure, though a cube keeps a shear stress of about 1 GPa, and aged them: it put a vacancy (neutral, and +2) or a proton at each O, or a hydride beside each metal atom, relaxed, undid that and relaxed again, and kept any form that was over 0.04 eV lower with no O–O or metal–metal bond. A wider search can still find lower ones. A sputtered or ALD film isn't made so, and its structure may differ.", "known_errors": "At three sites in r²SCAN with a whole hole, a 3×3×3 mesh in place of the four k-points changed the cross-section by 1% on average, and moved the edge and peaks by at most 0.1 eV, though a faint peak can come or go. No larger cell was tried, and no second code has repeated a spectrum.", "lab_check": "Six measured peaks of crystalline β-Ga₂O₃, In₂O₃ and Mg(OH)₂ were compared with our nearest ones. On the scale that we had fixed beforehand, from the highest peaks of ZnO and MgO, r²SCAN's with a whole hole were 1.0 eV off on average, or 30% of the peaks' spacing, which misses our bar of 15%. That matched different peaks of MgO, so after seeing the spectra we set the scale here on ZnO alone. On it the miss is 0.5 eV (15%) with a whole hole in either functional, which is no fresh test. Half a hole does as well on the oxides, but gives no separate first peak in the hydroxide. The heights weren't checked, and we found no measured spectrum of a film like these or of a defect.", "series": "O K edges: added H atoms in amorphous In–Ga oxide (In:Ga = 1:2)", "cell": {"name": "cell 8, site 72", "atoms_with_no_defect": "In24 Ga48 O108", "side_Å": 13.18, "film's_density_g/cm³": 5.82}, "charge": "+1", "hydrogen_is": "a hydroxyl", "atoms_within_4_Å_of_the_defect_or_described_below,_by_their_numbers_in_this_cell,_xyz_in_Å": "H 180: 0.00 0.00 0.00; O 132: 0.62 -0.79 0.02; O 164: -1.44 0.81 -0.03; Ga 40: -2.01 -0.67 -0.98; Ga 32: 1.54 -1.02 -1.63; Ga 68: -0.23 -2.26 1.19; O 168: -0.57 -0.71 -2.39; In 22: -1.35 0.99 2.23; O 154: 0.99 0.59 2.54; O 170: -1.87 -2.20 0.05; In 23: 2.50 -0.59 1.36; O 99: -1.21 -1.16 2.38; Ga 69: -0.99 2.77 -0.43; O 160: -0.30 2.69 1.34; O 176: 1.65 0.55 -2.56; O 124: 2.83 1.42 0.85; O 72: -0.18 2.55 -2.12; Ga 42: -0.17 1.02 -3.16; Ga 60: 1.52 2.41 1.73; O 145: 1.52 -2.34 1.94; O 135: 3.19 -1.22 -0.66; O 153: 0.30 -3.78 0.21", "O": "atom 132", "is": "a hydroxyl's O", "neighbours_(and_how_many_O_each_metal_has)": "Ga at 1.91 Å (5 O), Ga at 2.07 Å (5 O), In at 2.31 Å (6 O); H at 1.003 Å", "from_the_defect_Å": 1.0, "in_the_perfect_film": "Ga at 1.83 Å (5 O), Ga at 1.90 Å (5 O), In at 2.23 Å (6 O)", "moved_from_there_Å": 0.03, "initial-state_shift_in_r²SCAN_eV": 1.13, "of_which_the_change_from_the_perfect_film_eV": 1.62, "absorption_in_the_perfect_film": {"cross-section_in_Mb_at_every_0.5_eV_from_528_eV": {"r²SCAN, whole hole": "0.00 0.00 0.00 0.00 0.00 0.01 0.02 0.06 0.13 0.24 0.42 0.66 0.82 0.85 0.79 0.76 0.91 1.07 1.02 0.92 0.85 0.86 0.95 0.97 0.88 0.74 0.55 0.40 0.35 0.33 0.32 0.30 0.28 0.29 0.30 0.31 0.31 0.30 0.30 0.30 0.31", "r²SCAN, half a hole": "0.00 0.00 0.00 0.00 0.01 0.02 0.04 0.08 0.13 0.21 0.36 0.54 0.72 0.81 0.76 0.69 0.78 0.97 1.04 1.00 0.98 1.06 1.18 1.28 1.30 1.16 0.84 0.60 0.51 0.47 0.41 0.38 0.37 0.36 0.37 0.38 0.36 0.36 0.36 0.36 0.36", "LAK, whole hole": "0.00 0.00 0.00 0.00 0.00 0.01 0.03 0.07 0.13 0.23 0.40 0.62 0.78 0.82 0.77 0.79 0.94 1.03 0.95 0.88 0.84 0.82 0.89 0.91 0.84 0.72 0.56 0.41 0.35 0.33 0.32 0.30 0.29 0.30 0.30 0.30 0.30 0.29 0.29 0.29 0.30"}, "peaks_in_eV_(and_Mb)": {"r²SCAN, whole hole": "534.3 (0.85), 536.6 (1.07), 539.3 (0.97)", "r²SCAN, half a hole": "534.5 (0.81), 537.0 (1.04), 539.8 (1.31)", "LAK, whole hole": "534.4 (0.83), 536.4 (1.03), 539.3 (0.91)"}, "edge_eV": {"r²SCAN, whole hole": 532.55, "r²SCAN, half a hole": 532.65, "LAK, whole hole": 532.56}, "mean_energy_eV": {"r²SCAN, whole hole": 538.68, "r²SCAN, half a hole": 539.17, "LAK, whole hole": 538.7}}, "absorption_with_the_defect": {"cross-section_in_Mb_at_every_0.5_eV_from_528_eV": {"r²SCAN, whole hole": "0.00 0.00 0.00 0.00 0.00 0.00 0.00 0.00 0.00 0.00 0.02 0.05 0.12 0.23 0.42 0.65 0.86 0.97 1.00 1.20 1.50 1.49 1.22 1.16 1.22 1.12 0.87 0.78 0.78 0.70 0.56 0.47 0.42 0.34 0.28 0.26 0.25 0.25 0.24 0.23 0.23", "r²SCAN, half a hole": "0.00 0.00 0.00 0.00 0.00 0.00 0.00 0.00 0.00 0.01 0.03 0.07 0.11 0.20 0.35 0.52 0.63 0.63 0.62 0.77 1.09 1.29 1.25 1.24 1.38 1.47 1.32 1.24 1.24 1.10 0.89 0.79 0.71 0.55 0.43 0.39 0.37 0.34 0.30 0.28 0.28", "LAK, whole hole": "0.00 0.00 0.00 0.00 0.00 0.00 0.00 0.00 0.00 0.00 0.02 0.05 0.11 0.21 0.37 0.59 0.84 0.99 1.03 1.19 1.44 1.43 1.20 1.14 1.18 1.07 0.85 0.75 0.74 0.70 0.59 0.48 0.42 0.36 0.30 0.26 0.25 0.26 0.24 0.22 0.22"}, "peaks_in_eV_(and_Mb)": {"r²SCAN, whole hole": "538.2 (1.55), 540.0 (1.22)", "r²SCAN, half a hole": "538.6 (1.30), 540.4 (1.47)", "LAK, whole hole": "538.2 (1.49), 540.0 (1.18)"}, "edge_eV": {"r²SCAN, whole hole": 534.57, "r²SCAN, half a hole": 534.68, "LAK, whole hole": 534.65}, "mean_energy_eV": {"r²SCAN, whole hole": 539.77, "r²SCAN, half a hole": 540.59, "LAK, whole hole": 539.82}}, "change_from_the_perfect_film_eV": {"edge": {"r²SCAN, whole hole": 2.02, "r²SCAN, half a hole": 2.03, "LAK, whole hole": 2.1}, "mean energy": {"r²SCAN, whole hole": 1.09, "r²SCAN, half a hole": 1.42, "LAK, whole hole": 1.12}}, "run_times": ["r²SCAN ground state, with core levels and field gradients, in VASP, 2 runs (180 to 181 atoms): 593 to 852 s each on 16 vCPUs (AMD EPYC, Intel Xeon).", "r²SCAN single point with a core hole, and its absorption at that density, in VASP, 2 runs (180 to 181 atoms): 2,793 to 2,933 s each on 16 vCPUs (AMD EPYC).", "r²SCAN single point with half a core hole, and its absorption at that density, in VASP, 2 runs (180 to 181 atoms): 2,600 to 2,759 s each on 16 vCPUs (AMD EPYC, Intel Xeon).", "LAK single point with a core hole, and its absorption at that density, in VASP, 2 runs (180 to 181 atoms): 1,934 to 5,353 s each on 16 vCPUs (AMD EPYC, Intel Xeon).", "LAK ground state, with core levels and field gradients, in VASP, 2 runs (180 to 181 atoms): 802 to 830 s each on 16 vCPUs (Intel Xeon)."]}